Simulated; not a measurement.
{"property": "capture of carriers at a defect's level", "host": "monoclinic HfO₂", "formula": "HfO2", "space_group": "P2_1/c", "defect": "Lu on a site of Hf next to S on a site of O", "symbol": "Lu_Hf–S_O", "level": "(+2/+1)", "lies_on": "site 2 of O's 2 kinds (3 Hf at a mean 2.08 Å in the crystal)", "series": ["Capture at the levels of Lu_Hf–S_O in monoclinic HfO₂", "Capture at the (+2/+1) level of Lu_Hf in monoclinic HfO₂, alone and with a neighbouring defect", "Capture at the (+2/+1) level of S_O in monoclinic HfO₂, alone and with a neighbouring defect"], "method": "Every value is calculated by DFT, and not measured, in our plane-wave PAW DFT code. Each is under its method's name: the screened hybrid HSE06; DD-r²SCAN, which is r²SCAN with a share of 1/ε∞ = 0.22 of unscreened exact exchange; the middle-range hybrid HISS; or plain r²SCAN, whose gap is too narrow. The cell has 144 sites, on r²SCAN's lattice, with one mean-value k-point and smooth cutoffs centred on 510 eV (HSE06 and HISS) and 540 eV (DD-r²SCAN and r²SCAN). Each charge's start came from a search of many sites, shapes and spins in r²SCAN and HSE06, on an earlier build. HSE06 relaxed those starts. To find two states that a downhill path joins, one charge's structure is then given the other charge and relaxed. Each method relaxed both states at those spins, and followed each along the line through the minima, with closed shells kept unpolarised. Lower electronic states were searched for at both minima's structures, and not at the other points. The points take a looser SCF tolerance than the default, which moved a test's energy by under 0.2 meV. Where the carrier leaves its orbital on the defect, the difference of the two curves is extended as a straight line. Levels have Kumagai and Oba's correction (Phys. Rev. B 89, 195205), and count from that method's own band edges. The ions beyond the cell are added, as a second vibration that a point charge displaces, to the relaxation energies, Huang–Rhys factors, light, barriers and cross-sections. Cross-sections follow Alkauskas, Yan and Van de Walle (Phys. Rev. B 90, 075202), on each method's anharmonic curves. All take HSE06's electron–phonon coupling with the bands within 26 meV of the edge, uncorrected for the cell's charge, and a point charge's Sommerfeld factor at HSE06's harmonic mean mass. That analysis is by our own code. There is no spin–orbit coupling, dispersion term, vibrational entropy or narrowing of the gap by vibrations.", "lab_check": {"result": "This kind missed most of the marks that were set before it was compared with measurements. Only its levels passed. The figures are HSE06's, mostly for Si, Ge and GaN, and no gate oxide or silicon nitride was checked.", "levels": "Passed in HSE06 and DD-r²SCAN, and missed in the other two. 55 of 57 were found, and missed by 0.13 eV on average (10% of the gap), and by up to 0.67. DD-r²SCAN's missed by 0.13, HISS's by 0.18 and r²SCAN's by 0.28. Differences within a host missed by 0.14 eV, which is 90% of their mean size, though those over 0.2 eV had the right sign in 93% of pairs. The only three in oxides (Ga₂O₃ and ZnO) were all about 0.4 eV too shallow (34 to 71% of their depth). HSE06's gaps of GaN and AlN are 8% too narrow, and the other hybrids' 5 to 16% too wide. Oxides' gaps may be further off.", "relaxation_energies": "Missed. 20 were too large by 0.17 eV on average (53% of the measured mean), as an offset and not a factor, and the other hybrids' were larger still. In GaN about 0.07 eV of that comes from how the measured ones are defined. Changes within a host were good to 28%, and those over 0.1 eV had the right sign in 96% of pairs. Ten phonon energies were 37% too low, largely as they leave out the ions beyond the cell.", "light": "Missed. All 16 energies were too low, by 0.45 eV on average (17%; DD-r²SCAN's missed by 12% and HISS's by 11%) and by up to 1.3 in ZnO, though changes over 0.2 eV within a host all had the right sign. Ten widths in GaN were within 11% on average, but their order was unreliable.", "cross_sections": "Missed badly. 30 of 44 got a value. The 16 that release under three times their relaxation energy were off by a median factor of 10, and by up to 10⁵. The other 14 were off by a median factor of about 6,000, and by up to 10¹⁰ or more, nearly all too low, as were all 7 at attractive centres.", "barriers": "Missed. The cross-sections' own had a value for only 11, which missed by 0.02 eV on average, or as much as their size. Of the 16 classical barriers on the curves, 8 were under 0.1 eV, and the rest were 0.12 to 2.3 eV. So a high barrier or a small cross-section here doesn't show that the real capture is slow."}, "known_error": "A random sample, of 69 levels of 25 defects, was repeated in HSE06 in a cell about twice as large, at one k-point. In gaps over 2 eV the levels moved by 0.3% of the gap on average, the relaxation energies by 1.5% of their mean and the barriers by 5% of theirs. In narrower gaps those were 1.3%, 7% and 27%, the last mostly in a few cases. Cross-sections typically moved under twofold, but at worst by over 10⁵ (in Ge). By the later, fuller set of those repeats, about one in nine distances between the minima, and one in seven Huang–Rhys factors, moved by 10% or more. Searching 26 crossings in all coordinates changed their barriers by about 20% of their mean, and lowered 5 by over 0.1 eV. In a small cell, VASP's HSE06 repeated 172 sums of the two relaxation energies to 0.3% of their mean in the wider gaps, and to 0.5% in the narrower. In one more it ended in another electronic state, and was 55% higher. A barrier that rests on an extended curve is rough. Searching 61 defects again, with three times the random moves, found a lower state at 7 of their 183 stable charges (4%).", "definitions": "Q is the mass-weighted distance along the straight line from the higher charge's minimum (x = 0) to the lower's (x = 1). A charge's relaxation energy is its energy at the other's structure above its own minimum. Its phonon energy is from the cell's curvature along Q about that minimum, and its Huang–Rhys factor counts the phonons in its relaxation. A barrier on the curves is the least classical energy at which the two states meet, with the carrier at its band's edge. Tunnelling or a crossing off the line can make a real activation energy far lower, and a repulsive centre's field adds to it. Marcus's is (released − λ)²/4λ, for the mean relaxation energy λ, where the two are within twofold. A capture is inverted if it releases more than the final charge's relaxation energy. Light's energies are vertical ones, between the level and that band's edge. They're given where they lie in the gap and both charges keep the carrier on the defect, and don't show that it glows. A width is at half height, for a Gaussian. It takes one vibration along the line for all those in the cell, and so is narrower than they would give wherever soft and stiff ones both take part. A cross-section is for direct capture by many phonons alone, into one final structure, and is the coefficient over √(3kT/m), with the density-of-states mass. It leaves out capture through excited or hydrogen-like states, other vibrations, Auger capture and light, so a real one can be far larger. The carrier is taken to be in its band, though many oxides trap holes by themselves. A host's atom between the sites, with an empty site beside it, has sometimes just swung aside by about 1 Å, with its bonds whole. A small v is a vacancy.", "notes_with_values_in_HSE06_unless_they_name_another_method": ["In this host HSE06 traps a hole with no defect, about 0.11 eV from its band's edge. So a defect binds one only by as much as its level is deeper than that.", "Some of these results are doubtful; see the notes after them."], "band_gap_eV": {"HSE06": 5.72, "DD-r²SCAN": 6.58, "HISS": 6.58, "r²SCAN": 4.59}, "level_above_valence_band_eV": {"HSE06": 1.26, "DD-r²SCAN": 1.67, "HISS": 1.69, "r²SCAN": 0.6}, "distance_between_the_minima_u½Å": {"HSE06": 3.24, "DD-r²SCAN": 3.31, "HISS": 3.33, "r²SCAN": 2.96}, "longest_move_of_an_atom_Å": {"HSE06": 0.32, "DD-r²SCAN": 0.33, "HISS": 0.34, "r²SCAN": 0.28}, "part_of_each_relaxation_energy_from_ions_beyond_the_cell_eV": 0.28, "states": [{"charge": 2, "net_spin_μB": 1, "structure_in_HSE06": "One Lu lies on a 7-fold site of Hf, with 6 O at 2.11 to 2.34 Å and 1 S at 2.72 Å. A 3-fold site of O is empty, 1.50 Å from the S and 2.27 Å from the Lu. Those two atoms are 2.72 Å apart.", "relaxation_is_a_rough_one_from_an_extended_curve_in": "r²SCAN", "relaxation_energy_eV": {"HSE06": 1.09, "DD-r²SCAN": 1.15, "HISS": 1.22, "r²SCAN": 0.92}, "phonon_energy_meV": {"HSE06": 28, "DD-r²SCAN": 28, "HISS": 29, "r²SCAN": 27}, "Huang_Rhys_factor": {"HSE06": 33.0, "DD-r²SCAN": 35.0, "HISS": 36.0, "r²SCAN": 27.0}}, {"charge": 1, "net_spin_μB": 0, "structure_in_HSE06": "One S lies between the sites, with 1 O at 1.69 Å, 2 Hf at 2.48 to 2.57 Å and 1 Lu at 2.54 Å. One Lu lies on a 7-fold site of Hf, with 6 O at 2.10 to 2.32 Å and 1 S at 2.54 Å. A 3-fold site of O is empty, 1.39 Å from the S and 2.29 Å from the Lu. Those two atoms are 2.54 Å apart.", "relaxation_energy_eV": {"HSE06": 1.39, "DD-r²SCAN": 1.48, "HISS": 1.58, "r²SCAN": 1.19}, "phonon_energy_meV": {"HSE06": 29, "DD-r²SCAN": 30, "HISS": 31, "r²SCAN": 29}, "Huang_Rhys_factor": {"HSE06": 41.0, "DD-r²SCAN": 43.0, "HISS": 46.0, "r²SCAN": 35.0}}], "electron_capture": {"reaction": "Lu_Hf–S_O(+2) + e⁻ → Lu_Hf–S_O(+1)", "centre": "attractive", "energy_released_eV": {"HSE06": 4.46, "DD-r²SCAN": 4.91, "HISS": 4.88, "r²SCAN": 3.99}, "barrier_on_the_curves_eV": {"DD-r²SCAN": "over 2.5"}, "Marcus's_barrier_eV": {"HSE06": 2.08, "DD-r²SCAN": 2.45, "HISS": 2.16, "r²SCAN": 2.04}, "emitted_light_eV": {"HSE06": 3.07, "DD-r²SCAN": 3.43, "HISS": 3.3, "r²SCAN": 2.8}, "its_width_at_0_K_eV": {"HSE06": 0.57, "DD-r²SCAN": 0.59, "HISS": 0.61, "r²SCAN": 0.54}, "absorbed_light_that_frees_the_carrier_eV": {"HSE06": 5.56, "DD-r²SCAN": 6.06, "HISS": 6.11}, "doubts_on_the_cross_section": "In HSE06 the capture releases over three times its relaxation energy, where one vibration gives far too little, and other routes usually take over. An attractive centre often captures much faster through its hydrogen-like states.", "direct_multiphonon_cross_section_at_300_K_cm²": {"HSE06": "under 1e-24", "DD-r²SCAN": "under 1e-24", "HISS": "under 1e-24", "r²SCAN": "under 1e-24"}, "in_HSE06": {"coupling_eV_per_u½Å": 0.023, "coupling_taken_at": "Lu_Hf–S_O(+1)", "Sommerfeld_factor_at_300_K": 21.0}}, "hole_capture": {"reaction": "Lu_Hf–S_O(+1) + h⁺ → Lu_Hf–S_O(+2)", "centre": "repulsive", "energy_released_eV": {"HSE06": 1.26, "DD-r²SCAN": 1.67, "HISS": 1.69, "r²SCAN": 0.6}, "barrier_rests_on_an_extended_curve_in": "r²SCAN", "barrier_on_the_curves_eV": {"HSE06": 0.01, "DD-r²SCAN": 0.09, "HISS": 0.06, "r²SCAN": 0.03}, "Marcus's_barrier_eV": {"HSE06": 0.0, "DD-r²SCAN": 0.02, "HISS": 0.01, "r²SCAN": 0.05}, "emitted_light_eV": {"HSE06": 0.16, "DD-r²SCAN": 0.52, "HISS": 0.47}, "absorbed_light_that_frees_the_carrier_eV": {"HSE06": 2.65, "DD-r²SCAN": 3.15, "HISS": 3.27, "r²SCAN": 1.79}, "doubts_on_the_cross_section": "The coupling along the line is very weak, as it is where symmetry forbids it, so other vibrations, or a band just past the edge, may carry the capture.", "direct_multiphonon_cross_section_at_300_K_cm²": {"HSE06": 2.8e-20, "DD-r²SCAN": 4.4e-21, "HISS": 7.3e-21, "r²SCAN": 8.2e-21}, "its_range_among_the_hybrids_in_decades": 0.8, "in_HSE06": {"coupling_eV_per_u½Å": 0.0007, "coupling_taken_at": "Lu_Hf–S_O(+2)", "Sommerfeld_factor_at_300_K": 0.0014, "coefficient_at_300_K_cm³_per_s": 1.9e-13, "cross_section_cm²": {"150 K": 4e-21, "450 K": 6.6e-20}, "its_activation_energy_near_300_K_eV": 0.06}}, "agreement_between_methods": {"the_level_lies": {"in the gap's lower half": "HSE06, DD-r²SCAN, HISS and r²SCAN"}, "the_lower_barrier_on_the_curves_is": {"the hole's": "HSE06, DD-r²SCAN, HISS and r²SCAN"}, "the_electron's_capture_is": {"inverted": "HSE06, DD-r²SCAN, HISS and r²SCAN"}, "the_hole's_capture_is": {"inverted": "HSE06, DD-r²SCAN and HISS", "not inverted": "r²SCAN"}, "range_of_λ_among_the_hybrids_as_percent_of_its_mean": 12}, "atoms_in_HSE06": {"orbital_that_takes_the_carrier": "By Löwdin's projections at x = 0.5 and one k-point, which can make like atoms differ, it has 42% on S1 (mostly p), 22% on O2 (mostly p) and 9% on O1 (mostly p), and 2% on the half of the atoms that is furthest from the defect.", "bonds_and_near_distances_that_change_most_Å_from_+2_to_+1": ["O2–S1 1.994 → 2.499", "S1–Lu1 2.716 → 2.540", "Hf5–S1 3.369 → 3.537", "Hf4–S1 3.352 → 3.464", "Hf6–S1 3.411 → 3.310", "O2–Hf4 2.165 → 2.068"], "columns": "atom | place at x = 0, in Å from the defect's middle | move to x = 1, in Å | moments at x = 0 and 1, in μB | Bader charges likewise", "nearest_atoms": ["S1 | 0.35 1.00 0.67 | -0.05 -0.20 -0.04 | 0.40 0.00 | 0.30 -0.11", "Lu1 | -0.82 -1.36 0.01 | -0.02 -0.02 -0.01 | 0.04 0.00 | 2.20 2.18", "O1 | 0.26 -0.26 1.77 | -0.07 -0.12 0.04 | 0.13 0.00 | -1.26 -1.26", "O2 | 0.98 2.85 0.29 | 0.16 0.26 -0.09 | 0.23 0.00 | -1.18 -1.34", "O3 | -1.45 -2.73 -1.46 | -0.01 -0.02 -0.01 | 0.00 0.00 | -1.40 -1.41", "O4 | 1.14 -2.16 0.29 | -0.01 -0.03 0.00 | 0.01 0.00 | -1.38 -1.38", "O5 | -1.85 -2.75 1.26 | -0.01 -0.02 0.01 | 0.00 0.00 | -1.40 -1.40", "O6 | -1.68 -0.07 -1.61 | -0.06 -0.02 -0.03 | 0.01 0.00 | -1.42 -1.42", "Hf1 | -0.32 1.09 -2.69 | -0.01 -0.02 0.01 | 0.01 0.00 | 2.75 2.74", "O7 | -2.31 0.00 1.11 | -0.04 -0.01 -0.01 | 0.00 0.00 | -1.41 -1.41", "Hf2 | 2.53 1.47 -0.44 | -0.08 0.05 0.06 | 0.01 0.00 | 2.68 2.68", "O8 | 1.46 2.00 -2.17 | -0.01 -0.02 -0.01 | 0.00 0.00 | -1.38 -1.38", "O9 | 0.52 2.18 2.97 | 0.01 0.00 0.00 | 0.04 0.00 | -1.34 -1.35", "Hf3 | -1.26 1.11 2.71 | 0.04 0.00 -0.03 | 0.01 0.00 | 2.74 2.74", "Hf4 | -0.78 4.09 0.03 | 0.09 -0.02 -0.01 | 0.01 0.00 | 2.77 2.77", "Hf5 | 1.76 3.63 2.23 | -0.01 0.00 -0.04 | 0.01 0.00 | 2.78 2.77", "Hf6 | 1.90 -1.64 2.19 | -0.01 -0.01 0.00 | 0.01 0.00 | 2.76 2.76"]}, "curves_in_HSE06": {"columns": "x | Q in u½Å | the cell's energy in eV above its own minimum, of Lu_Hf–S_O(+2) | of Lu_Hf–S_O(+1). Brackets mark a point that the curve leaves out, as one charge's electrons are changing their state there or before it, and a dash one that wasn't obtained.", "points": ["-1.15 | -3.73 | 2.709 | 6.185", "-0.95 | -3.08 | 1.498 | 4.639", "-0.71 | -2.30 | 0.682 | 3.360", "-0.40 | -1.29 | 0.176 | 2.181", "0.00 | 0.00 | 0.000 | 1.110", "0.25 | 0.81 | 0.056 | 0.623", "0.50 | 1.62 | 0.217 | 0.276", "0.75 | 2.43 | 0.471 | 0.069", "1.00 | 3.24 | 0.811 | 0.000", "1.36 | 4.39 | 1.419 | 0.137", "1.75 | 5.66 | (2.057) | 0.597", "2.15 | 6.95 | – | 1.402", "2.56 | 8.30 | – | 2.608"]}, "host_crystal": {"primitive_cell_Å": ["5.1136 0.0000 -0.0068", "0.0000 5.1816 0.0000", "-0.8647 0.0000 5.2237"], "supercell_matrix": [[-1, 2, -1], [1, 2, 1], [2, -1, -1]], "nearest_image_Å": 12.4, "means_over_directions_in_r²SCAN": {"optical_permittivity": 4.55, "static_permittivity": 17.6, "mean_longitudinal_optical_phonon_meV": 83}, "masses_of_one_band_and_valley_in_HSE06": {"electron": {"density_of_states": 1.6, "harmonic_mean": 1.3}, "hole": {"density_of_states": 3.1, "harmonic_mean": 2.7}}}, "notes_on_the_results": {"notes_with_values_in_HSE06_unless_they_name_another_method": ["In Lu_Hf–S_O(+2), S has left its site.", "Lu_Hf–S_O(+2) is never the lowest charge (a negative U), by at least 0.47 eV: +3 and +1 are equal at 1.72 eV from the valence band's edge.", "In Lu_Hf–S_O(+1), S has left its site.", "When the lowest Lu_Hf–S_O(+1) was given a hole, it relaxed to a state 0.11 eV above the lowest Lu_Hf–S_O(+2)."]}, "run_times": ["HSE06 relaxation and search for lower electronic states in our DFT code, 4 runs (144 atoms): 35 to 48 s each on one H100.", "HSE06 in our DFT code: both charges' relaxations, the points of both curves, and the searches for lower electronic states (144 atoms): 225 s on one H100.", "HSE06 relaxation of the perfect supercell, and band edges in the primitive cell, in our DFT code (144 atoms): 19 s on one H200.", "HSE06 electron–phonon couplings with the band edges in our DFT code (144 atoms): 172 s on one H100.", "DD-r²SCAN in our DFT code: both charges' relaxations, the points of both curves, and the searches for lower electronic states (144 atoms): 282 s on one H100.", "DD-r²SCAN relaxation of the perfect supercell, and band edges in the primitive cell, in our DFT code (144 atoms): 17 s on one H200.", "HISS in our DFT code: both charges' relaxations, the points of both curves, and the searches for lower electronic states (144 atoms): 393 s on one H100.", "HISS relaxation of the perfect supercell, and band edges in the primitive cell, in our DFT code (144 atoms): 49 s on one H200.", "r²SCAN in our DFT code: both charges' relaxations, the points of both curves, and the searches for lower electronic states (144 atoms): 1,350 s on 32 vCPUs (AMD EPYC 9755).", "r²SCAN relaxation of the perfect supercell, and band edges in the primitive cell, in our DFT code (144 atoms): 20 s on 32 vCPUs (AMD EPYC)."]}